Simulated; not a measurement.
{"series": "Pd adatoms on Si(100), with different endings", "what_changes": "the surface's ending", "about": "These values are gathered from the members' own records, and the series may have further members that aren't given here. A pair of members is compared in the methods that have both. The methods disagree on it if two put it in opposite orders, each by more than any stated margin, and it's otherwise too close to tell if one is within that margin. Signs are counted likewise. A percentage is null where the mean size is within the margin. Agreement between methods doesn't show that they're right.", "quantities": [{"quantity": "adsorption energy, in eV", "methods_and_checks": ["Plane-wave PAW in the DFT code. Sites and paths were searched on a learned potential that was corrected to each member's first method, and were converged in every semilocal one, while any hybrid's values are single points. An adsorption energy is from the clean slab and the free atom, and is negative where the atom binds. Against 26 measured adsorption energies of metal atoms, nearly all on metals, r²SCAN+rVV10's median error is 26% (0.53 eV; always guessing the measured median gives 15%), and it binds too strongly in 21. That misses our mark of 10%."], "members": [{"member": "Si(100)-(2×1), with one Cl on each dimer atom", "note": "Its own record lists a doubt, and the adatom is only metastable on the surface. A rearranged structure has an adsorption energy of -4.09 eV in r²SCAN+rVV10.", "r²SCAN+rVV10": -3.93, "HSE06+D3(BJ)": -3.506}, {"member": "Si(100)-(2×1), with one H on each dimer atom", "note": "Its own record lists a doubt, and the adatom is only metastable on the surface. A rearranged structure has an adsorption energy of -4.07 eV in r²SCAN+rVV10. Its lowest site leaves the surface's caps whole. One or two starts with the atom inside the surface's bonds to H gave no converged structure with such a bond open, which doesn't rule out a lower one.", "r²SCAN+rVV10": -3.507, "rev-vdW-DF2": -3.138, "PBEsol": -3.784, "HSE06+D3(BJ)": -3.072}, {"member": "Si(100)-(2×1), with one OH and one H on each dimer, and every OH on the same side of the row", "note": "Its own record lists a doubt, and the adatom is only metastable on the surface. A rearranged structure has an adsorption energy of -4.08 eV in r²SCAN+rVV10. The search's lowest site opens no bond of the surface's caps. A separate start, with the atom inside one of the surface's bonds to H, ended with one O–H bond open, 1.66 eV higher in r²SCAN+rVV10. That is only a local minimum, and other such structures, which can be far lower, weren't sought.", "r²SCAN+rVV10": -3.557, "rev-vdW-DF2": -3.18, "PBEsol": -3.82, "HSE06+D3(BJ)": -3.116}, {"member": "bare Si(100), with buckled dimers (p(2×2))", "note": "Its own record lists a doubt, and the adatom is only metastable on the surface. A rearranged structure has an adsorption energy of -5.01 eV in r²SCAN+rVV10.", "r²SCAN+rVV10": -4.341, "rev-vdW-DF2": -3.888, "PBEsol": -4.611, "HSE06+D3(BJ)": -3.852}], "agreement": {"margin": 0.02, "all methods": {"on_each_member's_sign": {"agree": 4, "disagree": 0}, "on_each_pair's_order": {"agree": 6, "disagree": 0}}, "HSE06+D3(BJ) against r²SCAN+rVV10": {"on_each_member's_sign": {"agree": 4, "disagree": 0}, "on_each_pair's_order": {"agree": 6, "disagree": 0}, "mean_difference": 0.447, "mean_absolute_difference_as_percent_of_the_mean_size": 11.7, "mean_absolute_difference_in_changes_between_members_as_percent_of_their_mean_size": 7.0}, "rev-vdW-DF2 against r²SCAN+rVV10": {"on_each_member's_sign": {"agree": 3, "disagree": 0}, "on_each_pair's_order": {"agree": 3, "disagree": 0}, "mean_difference": 0.4, "mean_absolute_difference_as_percent_of_the_mean_size": 10.5, "mean_absolute_difference_in_changes_between_members_as_percent_of_their_mean_size": 10.1}, "PBEsol against r²SCAN+rVV10": {"on_each_member's_sign": {"agree": 3, "disagree": 0}, "on_each_pair's_order": {"agree": 3, "disagree": 0}, "mean_difference": -0.27, "mean_absolute_difference_as_percent_of_the_mean_size": 7.1, "mean_absolute_difference_in_changes_between_members_as_percent_of_their_mean_size": 1.7}}}]}